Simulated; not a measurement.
{"formula": "Ce4CI2BrCl2", "space_group": "C2/m", "property": "band gap", "method": {"name": "HSE06, without phonons or spin–orbit coupling", "program": "dft", "known_error": "In our tests HSE06 left no gap in two magnets that are measured to have one of about 1 eV or more."}, "notes": ["The calculation keeps the crystal's symmetry, so it could miss a gap that needs orbitals or charges to order, or atoms to pair.", "The remaining notes are on the crystal's structure and ground state.", "r²SCAN+U can choose the wrong magnetic order, or give one to a crystal that really has none."], "caution": "The crystal's structure or ground state is in some doubt; see the notes after the results.", "values": {"band_gap_eV": 0.0, "sizes_of_the_largest_moments_within_atomic_spheres_μB": {"Ce": 1.03}}, "structure": {"cell": {"a": 18.945, "b": 4.024, "c": 8.412, "beta": 100.97}, "sites": [["Ce", "4i", 0.1372, 0, 0.0691], ["Ce", "4i", 0.4969, 0, 0.2063], ["C", "2a", 0, 0, 0], ["I", "4i", 0.3232, 0, 0.2061], ["Br", "2c", 0, 0, 0.5], ["Cl", "4i", 0.3508, 0, 0.6828]], "relaxed_in": "r²SCAN+U (U = 1 eV on Ce)", "starting_structure": "a calculated one from the Open Quantum Materials Database"}, "ground_state": {"method": "r²SCAN+U", "program": "dft", "energy_above_hull_meV_per_atom": 4, "band_gap_eV": 0.0, "band_gap_with_spin_orbit_eV": 0.0, "magnetic_order": "antiferromagnetic", "kind_of_order_is_decided_in_this_method": false}, "notes_on_the_results": {"notes": ["The remaining notes are on the crystal's structure and ground state.", "One compound that might be among its lowest competing phases, Ce₁₀C₄I₁₅ (structure by analogy, space group P-1, with 29 atoms in its primitive cell), went uncalculated, so the energy above the hull may be too low.", "The magnetic order is undecided, since the lowest states are too close to rank with confidence.", "The crystal comes out as a metal with its U, which suits insulators: a U favours moments, and an order of charges or orbitals that would open a gap can be missed."]}, "run_times": {"this_property": ["HSE06 single point with band energies, with its SCF unconverged (10 atoms, 64 k-points, bands at 10 k-points, spin-polarised): 2.4 min on 16 vCPUs (Intel Xeon).", "HSE06 single point with band energies, with its SCF unconverged, 2 runs (10 atoms, 64 k-points, bands at 10 k-points, spin-polarised): 4.5 to 6.0 min each on 32 vCPUs (Intel Xeon).", "HSE06 single point with band energies (10 atoms, 64 k-points, bands at 10 k-points, spin-polarised): 28 min on 16 vCPUs (AMD EPYC).", "PBEsol+U single point, 2 runs (10 atoms, 10 k-points, spin-polarised): 34 s to 2.6 min each on 4 vCPUs (Intel Xeon).", "PBEsol+U search for the lowest filling of the orbitals (10 atoms, 10 k-points, spin-polarised, light settings): 58 s on 4 vCPUs (Intel Xeon).", "Together these used 14 vCPU-hours."]}}